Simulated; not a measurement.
{"formula": "AgHg2GaS4", "space_group": "I-42m", "property": "point defect", "of": {"defect": "Ag vacancy"}, "method": {"name": "r²SCAN supercell at one k-point, searched from several starting structures in PBEsol, corrected for its size, and set against HSE06's band edges", "program": "VASP 6.6.1, with our DFT code for the band edges and the permittivity, and pydefect 0.10.1 for the correction", "known_error": "This sort of defect wasn't checked systematically, but donors' levels deeper than 0.1 eV were 0.4 eV from measured ones on average, and anion vacancies' 0.6 eV; formation energies were 0.5 eV off for Schottky and Frenkel pairs, nearly all in halides, and a like calculation of neutral oxygen vacancies was 0.8 eV off."}, "notes": ["Charges from +1 to −1 were calculated, in a supercell of 48 atoms whose images lie 10.8 Å apart. There, at one mean-value k-point, away from Γ, VASP relaxed eight defect structures with PBEsol, and then, with r²SCAN, the best at each charge that the defect held. A relaxation stops, often at its first step in the second functional, once it is predicted to gain under 4 meV more in the first or 8 meV in the second, and that gain is counted. One that runs out of steps may have up to 50 meV left. The size correction (after Kumagai and Oba) uses a static permittivity of 13.5 to 19.1 by axis, from our DFT code's perturbation theory with r²SCAN. That functional gives this crystal a direct gap of only 0.53 eV, so the permittivity is a rough one, from a coarse k-mesh that avoids the points of high symmetry.", "Only the nearest neighbours are listed, so longer bonds may be left out.", "The remaining notes are on the crystal's structure and ground state.", "r²SCAN puts Cu's and Ag's filled d levels too high, so such a compound's gap is typically 0.6 to 1.1 eV too narrow, and can close."], "caution": "Some of these results are doubtful; see the notes after them.", "structure": {"cell": {"a": 5.841, "c": 11.124}, "sites": [["Ag", "2a", 0, 0, 0], ["Hg", "4d", 0, 0.5, 0.25], ["Ga", "2b", 0, 0, 0.5], ["S", "8i", 0.2304, 0.2304, 0.3856]], "relaxed_in": "r²SCAN", "starting_structure": "a calculated one, made by putting other elements into a structure from the Materials Project or the Crystallography Open Database and relaxing it with the learned potential PET-OMat"}, "values": {"host_band_gap_eV": 1.19, "stable_charges": [1, -1], "further_charges_may_be_stable": true, "transition_levels": [{"charges": "+1/-1", "above_valence_band_eV": 0.24, "below_conduction_band_eV": 0.95}], "formation_energy_with_fermi_level_at_valence_band_top_eV": {"+1": 0.6, "-1": 1.07}, "formation_energy_with_fermi_level_in_mid_gap_eV": 0.48, "growth_for_these_energies": {"favours_the_defect": "most", "chemical_potentials_from_elements_at_0_K_eV": {"Ag": -0.41}, "in_equilibrium_with": ["the phases into which the crystal would decompose, in its place", "elemental S", "solid HgS from the Materials Project", "solid AgGaS₂ from the Materials Project", "solid HgGa₂S₄ from the Materials Project"]}, "opposite_growth": {"chemical_potentials_from_elements_at_0_K_eV": {"Ag": 0.0}, "in_equilibrium_with": ["the phases into which the crystal would decompose, in its place", "elemental Ag"], "adds_to_formation_energy_eV": 0.41}}, "ground_state": {"method": "r²SCAN", "program": "our DFT code", "energy_above_hull_meV_per_atom": 18, "magnetic_order": "none"}, "notes_on_the_results": {"notes": ["Aligned by the mean electrostatic potential, HSE06's valence-band top lies 0.43 eV below r²SCAN's, and its conduction-band bottom 0.24 eV above r²SCAN's, whose gap is 0.52 eV with the supercell's settings. These values leave out spin–orbit coupling, which hardly changes the ground state's gap. Unless it is said below, a deep level stays put while those edges move, so its depth changes by that edge's shift.", "The level (+1/−1) takes more than one electron at once (negative U), and there the charge 0 lies 0.21 eV higher by a hydrogen-like estimate.", "At a charge of −1, its 4 nearest S (at first 2.56 Å away) move about 0.15 Å inwards. At a charge of +1, one S atom nearby moves 1.0 Å, and then has 1 S at 2.09 Å and 1 Ga at 2.40 Å, while one other S atom moves 0.9 Å.", "These energies put the crystal 18 meV per atom above its competing phases of other formulas, which is within the functional's error, so it is taken as level with them, which narrows the chemical potentials' range or fixes them.", "With the Fermi level at the valence-band top, Hg on Ag's site and a distant vacancy of Hg together cost 0.7 eV less, so there this vacancy may turn into such a pair.", "With the Fermi level less than 0.12 eV below the conduction-band bottom its energy is below zero, so it would form until it had pushed the Fermi level back."]}, "run_times": {"this_property": ["Our DFT code, HSE06 single point with band energies (8 atoms, 75 k-points, bands at 1 k-point): 32 s on 16 vCPUs (AMD EPYC).", "Our DFT code, r²SCAN single point with band energies (8 atoms, 5×5×5 k-mesh, bands at 4 k-points): 8 s on 4 vCPUs (AMD EPYC).", "Our DFT code, r²SCAN DFPT permittivity and Born charges with their ground state (8 atoms, 75 k-points): 8.0 min on 4 vCPUs (AMD EPYC).", "Our DFT code, r²SCAN DFPT Γ-point phonons with their ground state (8 atoms, 75 k-points): 7.8 min on 16 vCPUs (AMD EPYC).", "pydefect, finite-size charge corrections, 7 runs: 2 s each on 4 vCPUs (Intel Xeon), summing to 14 s.", "Its runs, timed or not, include those on the perfect crystal, and any on an element, but not those behind its hull of competing phases."]}}